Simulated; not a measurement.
{"formula": "NaInCr2O8·2H2O", "space_group": "C2/m", "property": "band gap under pressure", "method": {"name": "r²SCAN, from cells of slightly less and more volume with the shape and atoms relaxed, at 0 K", "program": "dft", "known_error": "In our tests of r²SCAN on nine mostly stiff crystals without moments, the gap's dE/d ln V was on average 1.0 eV from the measured one and its dE/dP 7 meV per GPa, though a soft crystal's error per GPa can be many times that."}, "notes": ["The remaining notes are on the crystal's structure and ground state.", "In a chromate or an alkali metal's vanadate, the gap in r²SCAN can be too wide, as four were by 15 to 23% in our tests."], "caution": "Some of these results are doubtful; see the notes after them.", "values": {"gap_slope_with_pressure_meV_per_GPa": 0.3, "gap_slope_with_log_volume_eV": -0.01, "least_direct_gap_slope_with_log_volume_eV": -0.01, "hydrostatic_bulk_modulus_GPa": 40.1}, "structure": {"cell": {"a": 10.773, "b": 5.608, "c": 7.323, "beta": 112.5}, "sites": [["Na", "2a", 0, 0, 0], ["In", "2c", 0, 0, 0.5], ["Cr", "4i", 0.386, 0, 0.1765], ["O", "4i", 0.2104, 0, 0.5601], ["O", "4i", 0.251, 0, 0.2222], ["O", "4i", 0.3483, 0, 0.943], ["O", "8j", 0.0232, 0.2547, 0.7278], ["H", "4i", 0.2456, 0, 0.4548], ["H", "4i", 0.2796, 0, 0.6944]], "relaxed_in": "r²SCAN", "starting_structure": "a measured one from the Crystallography Open Database"}, "ground_state": {"method": "r²SCAN", "program": "dft", "energy_above_hull_meV_per_atom": 0, "band_gap_eV": 2.95, "magnetic_order": "none"}, "notes_on_the_results": {"notes": ["With 2% less and more volume (steps of 0.02 in ln V), and the shape and atoms relaxed, the pressure changes by +0.86 and −0.74 GPa, which is a bulk modulus of 40.1 GPa. Each 1% of volume changes a by 0.74%, b by 0.20% and c by 0.04%, and the angles too.", "The r²SCAN gap changes by +2 meV when squeezed and by +2 meV when stretched, so dE/d ln V is −0.01 eV and dE/dP is 0.3 meV per GPa. The two sides differ, so that slope is rough.", "The gap stays direct, so the least direct gap has nearly the same slope.", "A slope of under 1 eV in the volume is within the method's error, so even its sign is unsure."]}, "run_times": {"this_property": ["r²SCAN relaxation in a fixed cell, 7 runs (18 atoms, 200 k-points): from 11 s (2 steps) to 23 s (6 steps) on 16 vCPUs, summing to 2.1 min.", "r²SCAN single point with band energies, 3 runs (18 atoms, 48 k-points): from 7 s (bands at 62 k-points) to 9 s (bands at 60 k-points) on 16 vCPUs (AMD EPYC), summing to 23 s.", "Together these used 40 vCPU-minutes."]}}